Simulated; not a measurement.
{"formula": "MnPt4", "space_group": "I4/m", "property": "electric field gradients and quadrupole couplings", "method": {"name": "r²SCAN", "program": "dft", "known_error": "These runs use the DFT code's usual PAW data, as the ground state did."}, "notes": ["The gradients are for atoms at rest. Vzz is the tensor's principal value of largest size. A coupling is the size of eQVzz/h, for the isotope's tabulated quadrupole moment Q (Stone, IAEA, INDC(NDS)-0833, 2021).", "Spin–orbit coupling is left out, which can move the gradients at and beside Pt. In our tests it moved some heavy elements' by next to nothing, and Bi's in Bi₂Se₃ by over half.", "We haven't compared a gradient at Pt with measurement, so the known error doesn't cover it.", "The remaining notes are on the crystal's structure and ground state.", "r²SCAN can give a metal moments that are too large, or that the real one lacks, and can choose the wrong order."], "caution": "Some of these results are doubtful; see the notes after them.", "values": {"sites": {"Mn": {"Vzz_1e21_V_per_m2": 0.51, "asymmetry": 0.36, "isotope": "55Mn", "quadrupole_coupling_size_MHz": 4.08, "highest_NQR_line_MHz": 1.2}, "Pt": {"Vzz_1e21_V_per_m2": -3.14, "asymmetry": 0.2, "Vzz_axis": "at right angles to c"}}}, "structure": {"cell": {"a": 6.203, "c": 3.928}, "sites": [["Mn", "2a", 0, 0, 0], ["Pt", "8h", 0.1995, 0.3953, 0]], "relaxed_in": "r²SCAN", "starting_structure": "a calculated one from the Alexandria database"}, "ground_state": {"method": "r²SCAN", "program": "dft", "energy_above_hull_meV_per_atom": 68, "magnetic_order": "antiferromagnetic"}, "notes_on_the_results": {"notes": ["By Löwdin's projections in the DFT code, Pt's d orbitals hold 9.03 electrons, and dxy + dx²−y² − (dxz + dyz)/2 − dz² is −0.02, with z along the axis of Vzz. These counts move charge from anions to cations, so they compare only between sites with like neighbours, and to about 0.03 electron. A positive imbalance makes Vzz more positive, but uneven p orbitals, which aren't counted, often outweigh it.", "The gradient at Pt is what is left of large parts that cancel.", "At Mn, a coarser mesh of k-points may change the gradient by up to a quarter, or by 0.04 × 10²¹ V/m² where it is small.", "The gradients are those of the magnetic state, whose order, uneven filling of the orbitals or slight distortion can give a site a gradient or an asymmetry that the structure's symmetry forbids. Where it makes a site's atoms differ, the largest is given. Vzz runs from −3.14 to −2.94 at Pt. An NQR line leaves out the hyperfine field of that order, which would split it."]}, "run_times": {"this_property": ["r²SCAN single point with electric field gradients (10 atoms, 2,904 k-points, spin-polarised): 86 s on 16 vCPUs (Intel Xeon).", "r²SCAN single point with electric field gradients on a coarser k-mesh as a check (10 atoms, 1,296 k-points, spin-polarised): 2.0 min on 16 vCPUs (Intel Xeon).", "r²SCAN single point (10 atoms, 648 k-points, spin-polarised): 48 s on 16 vCPUs (AMD EPYC).", "Together these used 67 vCPU-minutes."]}}